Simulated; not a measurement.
{"series": "Guests put into the same voids of amorphous Ru₅₀Ta₅₀, in which only the guest changes", "guest": "Rh", "host": "amorphous Ru₅₀Ta₅₀", "what": "One extra Rh atom, put in turn into each cell's roomiest void and the roomiest that lies 4.5 Å or more from that, and the lowest way that was found out of the place in which it comes to rest. That can be the site of a host atom, which it has pushed away. These are single hops, often uphill or with neighbours moving too, and not a path across the film.", "method": "Plane-wave PAW DFT in our DFT code, in neutral cells at the host's own lattice, with a Gaussian smearing of 0.1 eV and no vibrational terms. r²SCAN relaxed the atoms to about 0.025 eV/Å, and ran climbing-image elastic bands to 0.06, at the one k-point (¼, ¼, ¼) and without the program's default test that a top has only one unstable direction. Its energies are single points with a search for lower electronic states, on a shifted 2×2×2 mesh, with a smooth cutoff centred on 510 eV, and are extrapolated to no smearing. PBEsol and RPBE have the same structures, scaled to the host's volume in that functional, with no relaxation or search of their own, so a very low barrier can come out negative. They start from r²SCAN's state, or for a foreign guest from V to Ni afresh, with a moment on it.", "search": "The learned potential PET-MAD-S 1.6 let the guest fall, up to six times, to any lower state that it found within 2 Å or behind a barrier under 0.3 eV. It then pulled it in up to 16 directions until it rested in a well 2 Å or more away, and relaxed up to six of those paths. r²SCAN ran up to four of the lowest. From r²SCAN's start, another learned potential then made bands to up to 32 points around the guest, and r²SCAN ran up to three of the lowest. Where r²SCAN met a lower start, both searches proposed again from there, for up to six rounds in all. r²SCAN's lowest band from the last start that moves the guest 1.8 Å or more is given, with any that ends in a well preferred. In 1 of the voids a like guest's result pointed to a much lower path or site, so its path, or its whole structure with this guest in its place, was tried too, with more rounds from any lower start. ", "definitions": "The solution energy is the cell's with the guest, less the host's and that of an atom of the guest's element. Where the host relaxed to a lower state once the guest was taken out, that state is the reference (host_settled_by_eV). The barrier is the path's top over its start, and the top over the element is the sum of those two. Any settling of the glass along the path counts in its top and end. An element's reference is its crystal, relaxed in each functional: face-centred cubic Rh. A rate is (kT/h) exp(−barrier/kT), with that prefactor assumed, for a guest that is already at the start. It ignores the hop back, and so is no rate of diffusion. Neighbours lie within 0.45 Å of the sum of the two covalent radii. Charges and volumes are Bader's, and are null where the program warned of unstable basins at or beside the guest, and for Be, whose charges proved erratic. Moments are Hirshfeld's, and in a host that is otherwise no magnet a small one on the cell alone may be an artefact. atoms_near lists those within 3.6 Å of the guest, by their x, y and z from it in Å. band is at the one k-point, and gives each image's distance of the guest from its start in Å, and its energy in eV. Of the other bands, an unfinished one was usually stopped as too high, so its top is no saddle, and one to no well ends under 0.05 eV below its top. band's_warnings are the program's own codes. estimated_change_at_a_relaxed_volume_eV comes from the pressures and the bulk modulus, and isn't included in any value.", "lab_check": "This missed its check. In 16 scored cases in glasses of metals alone, the main method's mean barrier was on average 48% from the measured activation energy of diffusion (Hahn et al., 1987; Dörner and Mehrer, 1991; Sharma et al., 1994; Faupel et al., 2003; Rigoni et al., 2024), and too low in all, where our mark was 20%. So these single hops' barriers and rates shouldn't be taken for those of long-range diffusion. Changes between guests in one glass were off by a mean of 0.18 eV, or 65% of their measured size, and 8 of the 8 over 0.3 eV had the right sign. Ag's mean barrier in CuZr was 32% over a doubtful measurement that we had set aside beforehand. No solution energy was checked.", "known_errors": "Sites differ, so in nitrides and carbides a case's mean solution energy has a standard error of about 0.24 eV (34% of its typical size), and its mean barrier one of 0.23 eV (18%). In other hosts those are 0.16 eV (26%) and 0.18 eV (16%). A missed path leaves a barrier too high, and a missed site leaves a solution energy too high and usually its barrier too low. A settling of the glass that no run exposed counts as binding, and leaves a solution energy too low. The later rounds of the search lowered the first round's top by over 0.1 eV in 161 of 791 voids. In 5% of hops the motion across the top is chiefly the host's, so the barrier of the guest's own step may differ. In 15 cases, a search twice as hard from another seed moved 90 solution energies by a mean of 0.24 eV (31% of their mean size): 22 down and 14 up by over 0.1 eV, and at worst by 2.0. It moved 88 barriers by a mean of 0.29 eV (22% of their mean size): 22 down and 24 up by over 0.1 eV, and at worst by 2.5. It moved those 15 cases' mean barriers by a mean of 0.16 eV (12% of their mean size). Going from the one k-point to the mesh moved 1309 barriers of voids and vacancies by a mean of 0.05 eV (5% of their mean size), and a 3×3×3 mesh then moved 16 voids' barriers by a mean of 0.02 eV (1% of their mean size). VASP's r²SCAN, on the same structures, differed from 23 barriers by a mean of 0.005 eV (0.5% of their mean size). The test of a top's order left 13 voids' barriers unchanged, 12 of them in metallic glasses. Three more, in trial cells of nitrides, gave no comparison, as the repeat found a lower start. No larger cell was tried.", "the_host": {"cells": "3 periodic cells with no surface, chosen from four or five for a low energy and no strong Bragg peak, though so small a cell can be partly ordered or demixed. Learned potentials quenched them from the melt (NEP89, under 1 GPa, at about 9 K/ps; PET-MAD-S 1.6 at about 60 and 70 K/ps). The learned PET-MAD-S 1.6 annealed each briefly and kept whichever of 550 or more local disturbances, swaps of unlike atoms among them, lowered it, and r²SCAN relaxed it to about zero stress. Such a glass can still settle further, and a deposited film can be more porous, less pure or crystalline.", "atoms_in_a_cell": {"Ru": 50, "Ta": 50}, "in_r²SCAN_without_spin": {"density_g_cm3": 14.5, "one_cell's_rough_bulk_modulus_GPa": 250, "states_at_the_Fermi_level_per_eV_and_atom": 0.72, "mean_Bader_charges_e": {"Ru": -1.0, "Ta": 1.0}}}, "over_the_voids": {"solution_energy_eV": {"count": 6, "mean": {"r²SCAN": -0.32, "PBEsol": -0.28, "RPBE": -0.31}, "r²SCAN's_range": [-0.94, 0.41], "r²SCAN's_standard_error": 0.22, "methods'_agreement_beyond_0.05_eV": {"on_each_member's_sign": {"agree": 5, "disagree": 0, "too_close_to_tell": 1}, "on_each_pair's_order": {"agree": 15, "disagree": 0}}}, "barrier_eV": {"count": 6, "mean": {"r²SCAN": 1.23, "PBEsol": 1.24, "RPBE": 1.16}, "r²SCAN's_range": [0.34], "r²SCAN's_standard_error": 0.38, "methods'_agreement_beyond_0.05_eV": {"on_each_member's_sign": {"agree": 6, "disagree": 0}, "on_each_pair's_order": {"agree": 13, "disagree": 0, "too_close_to_tell": 2}}}, "top_over_the_element_eV": {"count": 6, "mean": {"r²SCAN": 0.91, "PBEsol": 0.96, "RPBE": 0.85}, "r²SCAN's_range": [0.23], "r²SCAN's_standard_error": 0.19, "methods'_agreement_beyond_0.05_eV": {"on_each_member's_sign": {"agree": 6, "disagree": 0}, "on_each_pair's_order": {"agree": 14, "disagree": 0, "too_close_to_tell": 1}}}}, "voids": [{"cell": 1, "solution_energy_eV": {"r²SCAN": -0.67, "PBEsol": -0.62, "RPBE": -0.62}, "barrier_eV": {"r²SCAN": 1.62, "RPBE": 1.49}, "top_over_the_element_eV": {"r²SCAN": 0.95, "PBEsol": 0.93, "RPBE": 0.87}, "end_over_start_eV": {"r²SCAN": 0.92, "PBEsol": 0.97, "RPBE": 0.89}, "barrier_in_VASP_on_the_same_structures_eV": {"r²SCAN": 1.62}, "log10_of_the_hop's_rate_per_s": {"100 °C": {"r²SCAN": -8.9, "PBEsol": -8.1, "RPBE": -7.3, "spread": 1.6}, "400 °C": {"r²SCAN": 1.1, "PBEsol": 1.5, "RPBE": 2.0, "spread": 0.9}}, "in_r²SCAN": {"start's_distance_from_the_void_Å": 1.1, "at_the_start": {"neighbours": {"Ru": {"count": 6, "shortest_Å": 2.5, "mean_Å": 2.71}, "Ta": {"count": 5, "shortest_Å": 2.4, "mean_Å": 2.77}}, "charge_e": -0.88, "volume_Å³": 16.2, "moment_μB": 0.0, "atoms_near": "Ta -0.95 1.50 -1.61; Ru 1.67 -1.79 0.53; Ru -2.37 -1.13 0.22; Ta 0.52 2.45 0.85; Ta -0.52 -1.40 2.22; Ru 1.43 0.38 2.24; Ru -1.43 1.09 2.05; Ru -0.91 -1.38 -2.27; Ta 1.42 -0.35 -2.45; Ru 2.54 1.22 -0.77; Ta -0.62 -3.20 -0.20"}, "host_atoms_displaced_over_1_Å_at_the_start": {}, "rise_in_the_cell's_pressure_on_insertion_GPa": 2.16, "estimated_change_at_a_relaxed_volume_eV": {"solution_energy": -0.09, "barrier": -0.02}, "at_the_top": {"neighbours": {"Ru": {"count": 6, "shortest_Å": 2.54, "mean_Å": 2.93}, "Ta": {"count": 4, "shortest_Å": 2.48, "mean_Å": 2.68}}, "charge_e": -0.77, "volume_Å³": 17.8, "moment_μB": 0.0, "atoms_near": "Ta 0.90 0.98 -2.09; Ru -1.52 -2.04 0.11; Ta 1.61 1.85 0.77; Ru -0.05 0.47 2.62; Ta -2.68 0.87 0.03; Ta 0.51 -1.95 2.02; Ru -1.80 -0.24 -2.20; Ru 0.23 -2.01 -2.25; Ru 2.53 -0.23 1.91; Ru -1.23 2.58 -1.69; Ru 2.54 -2.34 0.31; Ta -1.03 3.24 1.17"}, "moving_most_across_the_top": "the guest", "at_the_end": {"neighbours": {"Ru": {"count": 5, "shortest_Å": 2.5, "mean_Å": 2.84}, "Ta": {"count": 6, "shortest_Å": 2.45, "mean_Å": 2.74}}, "charge_e": -1.06, "volume_Å³": 17.4, "moment_μB": 0.0}, "jump_Å": 2.31, "neighbours_left_behind": 6, "other_atoms_that_moved_over_1_Å": ["Ru 1.1"], "band": [[0.0, 0.0], [0.1, 0.18], [0.2, 0.27], [0.3, 0.42], [0.6, 0.89], [1.2, 1.58], [1.8, 1.38], [2.1, 1.24], [2.2, 0.99], [2.3, 0.87]], "other_bands'_tops_eV": ["1.58", "1.58", "2.59 (unfinished)", "2.59 (unfinished)"], "moved_with_spin": false, "rise_in_the_cell's_pressure_from_start_to_top_GPa": 0.24}}, {"cell": 1, "took_the_site_of_a_host_atom": "Ru", "doubts": ["Some of these results are doubtful; see the notes after them."], "solution_energy_eV": {"r²SCAN": -0.73, "PBEsol": -0.7, "RPBE": -0.7}, "barrier_eV": {"PBEsol": 2.23, "RPBE": 2.16}, "top_over_the_element_eV": {"PBEsol": 1.54, "RPBE": 1.45}, "end_over_start_eV": {"PBEsol": 2.16, "RPBE": 2.14}, "log10_of_the_hop's_rate_per_s": {"100 °C": {"r²SCAN": -17.9, "PBEsol": -17.3, "RPBE": -16.2, "spread": 1.7}, "400 °C": {"r²SCAN": -3.9, "PBEsol": -3.6, "RPBE": -3.0, "spread": 0.9}}, "in_r²SCAN": {"start's_distance_from_the_void_Å": 1.9, "at_the_start": {"neighbours": {"Ru": {"count": 6, "shortest_Å": 2.76, "mean_Å": 2.94}, "Ta": {"count": 7, "shortest_Å": 2.55, "mean_Å": 2.94}}, "charge_e": -0.87, "volume_Å³": 18.0, "moment_μB": 0.0}, "host_atoms_displaced_over_1_Å_at_the_start": {"Ru": 2}, "rise_in_the_cell's_pressure_on_insertion_GPa": 2.19, "estimated_change_at_a_relaxed_volume_eV": {"solution_energy": -0.09, "barrier": -0.08}, "at_the_top": {"neighbours": {"Ru": {"count": 5, "shortest_Å": 2.61, "mean_Å": 2.77}, "Ta": {"count": 6, "shortest_Å": 2.46, "mean_Å": 2.7}}, "charge_e": -1.09, "volume_Å³": 16.6, "moment_μB": 0.0, "atoms_near": "Ta 2.24 0.57 0.85; Ta -1.31 0.12 -2.19; Ta 0.46 -2.42 -0.72; Ru 0.14 2.56 0.49; Ta -2.08 1.27 0.96; Ru -2.17 -1.45 -0.27; Ru 2.13 -0.49 -1.79; Ru -0.14 0.87 2.72; Ru 1.28 -1.59 2.13; Ta 1.33 1.85 -1.90; Ta -1.30 -1.58 2.23"}, "moving_most_across_the_top": "Ru, 2.6 Å from the guest", "at_the_end": {"neighbours": {"Ru": {"count": 5, "shortest_Å": 2.58, "mean_Å": 2.69}, "Ta": {"count": 5, "shortest_Å": 2.45, "mean_Å": 2.59}}, "charge_e": -1.03, "volume_Å³": 15.8, "moment_μB": 0.0}, "jump_Å": 2.16, "neighbours_left_behind": 6, "other_atoms_that_moved_over_1_Å": ["Ta 2.0", "Ru 1.2"], "band": [[0.0, 0.0], [0.1, -0.01], [0.9, 1.58], [1.7, 2.35], [2.0, 1.27], [2.3, 0.88], [2.2, 2.24]], "band's_warnings": ["neb_end_point"], "other_bands'_tops_eV": ["3.05", "3.05", "3.05 (unfinished)", "3.68 (unfinished)", "3.83 (unfinished)", "3.85 (unfinished)"], "moved_with_spin": false, "rise_in_the_cell's_pressure_from_start_to_top_GPa": 0.8}, "notes_on_the_results": {"doubts": ["The end lies under 0.05 eV below the top, on the band or in the single points, so the guest may fall straight back."]}}, {"cell": 2, "took_the_site_of_a_host_atom": "Ta", "solution_energy_eV": {"r²SCAN": -0.94, "PBEsol": -0.9, "RPBE": -0.88}, "barrier_eV": {"r²SCAN": 2.25, "PBEsol": 2.3, "RPBE": 2.11}, "top_over_the_element_eV": {"r²SCAN": 1.31, "PBEsol": 1.4, "RPBE": 1.23}, "end_over_start_eV": {"r²SCAN": 1.51, "PBEsol": 1.56, "RPBE": 1.42}, "log10_of_the_hop's_rate_per_s": {"100 °C": {"r²SCAN": -17.5, "PBEsol": -18.2, "RPBE": -15.7, "spread": 2.5}, "400 °C": {"r²SCAN": -3.7, "PBEsol": -4.1, "RPBE": -2.7, "spread": 1.4}}, "in_r²SCAN": {"start's_distance_from_the_void_Å": 1.5, "at_the_start": {"neighbours": {"Ru": {"count": 6, "shortest_Å": 2.7, "mean_Å": 2.9}, "Ta": {"count": 6, "shortest_Å": 2.63, "mean_Å": 2.89}}, "charge_e": -0.8, "volume_Å³": 17.9, "moment_μB": 0.0, "atoms_near": "Ta 1.10 -1.28 -2.02; Ta -2.58 -0.51 0.44; Ru -1.18 0.54 2.36; Ru -0.53 0.59 -2.63; Ta 0.37 2.57 -1.00; Ru 0.90 2.19 1.48; Ta 2.59 0.88 -0.57; Ru 2.31 -1.70 0.48; Ru -2.25 1.84 -0.84; Ta 1.58 0.03 2.74; Ru -1.52 -2.02 -2.00; Ta -0.71 -2.03 2.46"}, "host_atoms_displaced_over_1_Å_at_the_start": {"Ru": 1, "Ta": 2}, "rise_in_the_cell's_pressure_on_insertion_GPa": 2.06, "estimated_change_at_a_relaxed_volume_eV": {"solution_energy": -0.09, "barrier": -0.09}, "at_the_top": {"neighbours": {"Ru": {"count": 3, "shortest_Å": 2.57, "mean_Å": 2.95}, "Ta": {"count": 7, "shortest_Å": 2.43, "mean_Å": 2.99}}, "charge_e": -0.96, "volume_Å³": 20.0, "moment_μB": 0.0}, "moving_most_across_the_top": "the guest", "at_the_end": {"neighbours": {"Ru": {"count": 6, "shortest_Å": 2.64, "mean_Å": 2.93}, "Ta": {"count": 5, "shortest_Å": 2.47, "mean_Å": 2.75}}, "charge_e": -0.99, "volume_Å³": 19.2, "moment_μB": 0.0}, "jump_Å": 2.31, "neighbours_left_behind": 6, "other_atoms_that_moved_over_1_Å": ["Ru 2.2"], "band": [[0.0, 0.0], [0.2, 0.1], [0.5, 0.25], [0.6, 0.56], [0.7, 1.52], [0.7, 2.07], [0.7, 1.71], [0.8, 1.81], [1.4, 2.26], [2.1, 1.63], [2.3, 1.48]], "other_bands'_tops_eV": ["2.81 (unfinished)", "2.96 (unfinished)", "4.16 (unfinished)", "7.27 (unfinished)"], "moved_with_spin": false, "rise_in_the_cell's_pressure_from_start_to_top_GPa": 0.89}}, {"cell": 2, "solution_energy_eV": {"r²SCAN": 0.41, "PBEsol": 0.38, "RPBE": 0.38}, "barrier_eV": {"r²SCAN": 0.39, "PBEsol": 0.5, "RPBE": 0.38}, "top_over_the_element_eV": {"r²SCAN": 0.8, "PBEsol": 0.88, "RPBE": 0.76}, "end_over_start_eV": {"r²SCAN": -0.14, "PBEsol": -0.15, "RPBE": -0.12}, "log10_of_the_hop's_rate_per_s": {"100 °C": {"r²SCAN": 7.7, "PBEsol": 6.1, "RPBE": 7.8, "spread": 1.7}, "400 °C": {"r²SCAN": 10.3, "PBEsol": 9.4, "RPBE": 10.3, "spread": 0.9}}, "in_r²SCAN": {"start's_distance_from_the_void_Å": 1.2, "at_the_start": {"neighbours": {"Ru": {"count": 5, "shortest_Å": 2.63, "mean_Å": 2.8}, "Ta": {"count": 6, "shortest_Å": 2.48, "mean_Å": 2.77}}, "charge_e": -0.99, "volume_Å³": 17.2, "moment_μB": 0.0, "atoms_near": "Ta 0.17 -1.50 1.96; Ta -2.14 0.20 -1.30; Ru 0.08 1.98 -1.72; Ta 1.18 2.27 0.84; Ru 0.20 -2.46 -1.09; Ru 2.47 -0.30 1.25; Ru -1.75 2.17 0.58; Ta 2.46 0.70 -1.29; Ta -1.26 0.64 2.66; Ru -2.17 -2.13 0.22; Ta 0.44 -0.76 -2.96"}, "host_atoms_displaced_over_1_Å_at_the_start": {"Ta": 1}, "rise_in_the_cell's_pressure_on_insertion_GPa": 2.08, "estimated_change_at_a_relaxed_volume_eV": {"solution_energy": -0.1, "barrier": -0.05}, "at_the_top": {"neighbours": {"Ru": {"count": 4, "shortest_Å": 2.53, "mean_Å": 2.8}, "Ta": {"count": 6, "shortest_Å": 2.45, "mean_Å": 2.81}}, "charge_e": -0.92, "volume_Å³": 17.0, "moment_μB": 0.0, "atoms_near": "Ta -0.95 -0.60 2.17; Ta 0.18 -1.49 -1.95; Ta 2.21 1.21 -0.17; Ru -0.35 2.48 -0.37; Ta -2.58 0.50 -0.02; Ru 0.02 -2.75 0.47; Ru 2.47 -1.30 0.40; Ru 1.58 0.36 2.60; Ta -1.32 1.77 -2.57; Ta 0.59 2.63 2.14; Ru 2.49 -0.10 -2.41"}, "moving_most_across_the_top": "the guest", "at_the_end": {"neighbours": {"Ru": {"count": 5, "shortest_Å": 2.81, "mean_Å": 2.91}, "Ta": {"count": 8, "shortest_Å": 2.56, "mean_Å": 2.94}}, "charge_e": -1.09, "volume_Å³": 18.1, "moment_μB": 0.0}, "jump_Å": 4.6, "neighbours_left_behind": 8, "other_atoms_that_moved_over_1_Å": ["Ta 2.0", "Ta 1.7", "Ta 1.1", "Ru 1.1"], "band": [[0.0, 0.0], [0.8, 0.11], [0.9, 0.01], [1.0, 0.34], [1.4, 0.41], [2.1, 0.19], [3.0, 0.27], [3.6, 0.25], [4.1, 0.14], [4.3, 0.16], [4.6, -0.03]], "band's_warnings": ["neb_end_point"], "other_bands'_tops_eV": ["0.41", "0.44", "0.64", "0.80 (unfinished)", "1.32 (unfinished)"], "moved_with_spin": false, "rise_in_the_cell's_pressure_from_start_to_top_GPa": 0.49}}, {"cell": 3, "solution_energy_eV": {"r²SCAN": -0.1, "PBEsol": -0.03, "RPBE": -0.13}, "barrier_eV": {"r²SCAN": 0.34, "PBEsol": 0.35, "RPBE": 0.31}, "top_over_the_element_eV": {"r²SCAN": 0.23, "PBEsol": 0.32, "RPBE": 0.19}, "end_over_start_eV": {"r²SCAN": -0.09, "PBEsol": -0.07, "RPBE": -0.08}, "log10_of_the_hop's_rate_per_s": {"100 °C": {"r²SCAN": 8.4, "PBEsol": 8.2, "RPBE": 8.6, "spread": 0.4}, "400 °C": {"r²SCAN": 10.6, "PBEsol": 10.6, "RPBE": 10.8, "spread": 0.2}}, "in_r²SCAN": {"start's_distance_from_the_void_Å": 0.7, "at_the_start": {"neighbours": {"Ru": {"count": 3, "shortest_Å": 2.66, "mean_Å": 2.77}, "Ta": {"count": 8, "shortest_Å": 2.39, "mean_Å": 2.83}}, "charge_e": -1.21, "volume_Å³": 17.9, "moment_μB": 0.0, "atoms_near": "Ta 1.45 -1.90 0.02; Ta -0.12 1.71 -1.80; Ta -0.21 0.92 2.44; Ru -1.87 1.78 0.61; Ru -1.36 -2.04 -1.22; Ta 2.51 0.53 1.07; Ta -2.11 -1.22 1.52; Ru 0.78 2.72 0.65; Ta -2.74 0.02 -1.11; Ta 0.72 -1.02 -2.70; Ta 0.36 -2.03 2.89"}, "host_atoms_displaced_over_1_Å_at_the_start": {"Ta": 1}, "rise_in_the_cell's_pressure_on_insertion_GPa": 2.66, "estimated_change_at_a_relaxed_volume_eV": {"solution_energy": -0.14, "barrier": 0.01}, "at_the_top": {"neighbours": {"Ru": {"count": 4, "shortest_Å": 2.68, "mean_Å": 2.92}, "Ta": {"count": 7, "shortest_Å": 2.41, "mean_Å": 2.8}}, "charge_e": -1.21, "volume_Å³": 18.2, "moment_μB": 0.0, "atoms_near": "Ta -1.30 1.40 -1.47; Ta 0.47 -2.26 0.69; Ta 1.98 0.12 1.62; Ru 0.12 2.41 1.16; Ta 0.06 -1.45 -2.30; Ta -0.77 0.25 2.75; Ru -2.47 1.17 1.01; Ru -1.93 -2.22 -0.77; Ru 1.37 1.08 -2.51; Ta 2.81 -0.68 -1.23; Ta 2.38 2.52 -0.50"}, "moving_most_across_the_top": "the guest", "at_the_end": {"neighbours": {"Ru": {"count": 2, "shortest_Å": 2.75, "mean_Å": 2.77}, "Ta": {"count": 7, "shortest_Å": 2.46, "mean_Å": 2.74}}, "charge_e": -1.33, "volume_Å³": 18.5, "moment_μB": 0.0}, "jump_Å": 2.07, "neighbours_left_behind": 6, "other_atoms_that_moved_over_1_Å": [], "band": [[0.0, 0.0], [0.2, 0.16], [0.6, 0.31], [1.0, 0.35], [1.4, 0.3], [1.8, 0.04], [2.1, -0.02]], "other_bands'_tops_eV": ["0.35", "2.00 (unfinished)", "2.17 (unfinished)", "2.21 (unfinished)"], "moved_with_spin": false, "rise_in_the_cell's_pressure_from_start_to_top_GPa": -0.05}}, {"cell": 3, "solution_energy_eV": {"r²SCAN": 0.13, "PBEsol": 0.17, "RPBE": 0.1}, "barrier_eV": {"r²SCAN": 0.53, "PBEsol": 0.52, "RPBE": 0.48}, "top_over_the_element_eV": {"r²SCAN": 0.65, "PBEsol": 0.69, "RPBE": 0.58}, "end_over_start_eV": {"r²SCAN": -0.09, "PBEsol": -0.26, "RPBE": -0.16}, "log10_of_the_hop's_rate_per_s": {"100 °C": {"r²SCAN": 5.8, "PBEsol": 5.9, "RPBE": 6.4, "spread": 0.6}, "400 °C": {"r²SCAN": 9.2, "PBEsol": 9.2, "RPBE": 9.6, "spread": 0.4}}, "in_r²SCAN": {"start's_distance_from_the_void_Å": 0.7, "at_the_start": {"neighbours": {"Ru": {"count": 5, "shortest_Å": 2.47, "mean_Å": 2.65}, "Ta": {"count": 6, "shortest_Å": 2.53, "mean_Å": 2.81}}, "charge_e": -0.91, "volume_Å³": 16.1, "moment_μB": 0.0, "atoms_near": "Ru -1.34 1.43 1.50; Ru 2.06 -1.41 0.20; Ta 0.04 2.40 -0.78; Ta 0.78 -0.27 2.42; Ta -0.12 -2.12 -1.46; Ru -0.89 0.10 -2.45; Ru 2.03 0.41 -1.87; Ta -2.72 -0.32 -0.60; Ru -0.28 -2.63 1.14; Ta 2.71 1.54 0.41; Ta -1.97 -1.04 2.38"}, "host_atoms_displaced_over_1_Å_at_the_start": {"Ru": 1}, "rise_in_the_cell's_pressure_on_insertion_GPa": 2.34, "estimated_change_at_a_relaxed_volume_eV": {"solution_energy": -0.11, "barrier": -0.01}, "at_the_top": {"neighbours": {"Ru": {"count": 5, "shortest_Å": 2.56, "mean_Å": 2.71}, "Ta": {"count": 5, "shortest_Å": 2.38, "mean_Å": 2.87}}, "charge_e": -0.74, "volume_Å³": 17.0, "moment_μB": 0.0, "atoms_near": "Ta -0.19 2.37 0.22; Ta -0.52 -2.40 -0.60; Ru 1.82 -1.59 0.85; Ru -2.11 -0.29 -1.46; Ru 2.26 0.28 -1.32; Ru -1.33 0.74 2.17; Ta 0.64 -0.55 2.90; Ru 0.43 1.75 -2.57; Ta -2.96 -1.04 0.69; Ta 2.63 1.45 1.17; Ru -2.91 1.87 0.40; Ru -0.52 -2.98 1.95"}, "moving_most_across_the_top": "the guest", "at_the_end": {"neighbours": {"Ru": {"count": 6, "shortest_Å": 2.63, "mean_Å": 2.84}, "Ta": {"count": 5, "shortest_Å": 2.5, "mean_Å": 2.72}}, "charge_e": -0.88, "volume_Å³": 16.9, "moment_μB": 0.0}, "jump_Å": 2.16, "neighbours_left_behind": 5, "other_atoms_that_moved_over_1_Å": ["Ru 2.1", "Ta 1.5", "Ru 1.2"], "band": [[0.0, 0.0], [0.0, 0.1], [0.2, 0.16], [0.4, 0.37], [0.8, 0.49], [1.3, 0.38], [1.7, 0.18], [2.0, -0.12], [2.2, -0.25]], "other_bands'_tops_eV": ["0.49", "0.68", "0.68", "1.05", "0.68 (unfinished)"], "moved_with_spin": false, "rise_in_the_cell's_pressure_from_start_to_top_GPa": 0.1}}], "run_times": ["a search for paths on the learned potential PET-MAD-S 1.6 (101 atoms): 1,917 s on 16 vCPUs (AMD EPYC).", "r²SCAN relaxations and elastic bands in our DFT code, for a guest in a void, 15 runs (101 atoms): 44 to 181 s each on one H200.", "searches for saddles and their ends with a learned potential, and not DFT, 8 runs (101 atoms): 62 to 268 s each on one shared H100.", "searches for lower electronic states, and single points in r²SCAN, PBEsol and RPBE, in our DFT code, 8 runs (100 to 101 atoms): 46 to 162 s each on one H200.", "r²SCAN relaxations and elastic bands in our DFT code, for a guest in a void, 3 runs (101 atoms): 52 to 160 s each on one H100.", "a search for paths on the learned potential PET-MAD-S 1.6, 3 runs (101 atoms): 1,017 to 1,958 s each on 4 vCPUs (AMD EPYC, Intel Xeon).", "searches for lower electronic states, and single points in r²SCAN, PBEsol and RPBE, in our DFT code (101 atoms): 178 s on one H100.", "r²SCAN relaxation of an element's crystal in our DFT code (1 atoms): 9 s on 8 vCPUs (AMD EPYC).", "PBEsol relaxation of an element's crystal in our DFT code (1 atoms): 7 s on 8 vCPUs (AMD EPYC).", "RPBE relaxation of an element's crystal in our DFT code (1 atoms): 9 s on 8 vCPUs (AMD EPYC)."]}